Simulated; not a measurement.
{"formula": "PtSbP", "space_group": "P2_1/c", "property": "optical response and colour of a metal", "method": {"name": "r²SCAN", "program": "dft", "known_error": "In our tests on 21 metals, its reflectance near 633 nm missed the measured one by 4 percentage points in the median, but by 19 to 28 in copper, TiN and AuAl₂, and in an earlier test by 38 in VN."}, "notes": ["The spectrum is that of independent particles, without local fields or spin–orbit coupling. The free electrons' damping isn't calculated, but taken as 0.1 eV. The transitions between bands are smeared by 0.1 eV, and their lifetimes, which would smooth peaks and dips, are left out.", "A reflectance is a flat surface's at normal incidence, and the colour is that of its mirror reflection in daylight. They and ε are means over polarisations. The film is free-standing and has that mean ε, and the sunlight is AM1.5G. The sphere is far smaller than the wavelength, and a value for a range is a mean over photon energy.", "The lowest plasmon is taken as the first energy at which ε₁ rises through zero with an ε₂ under 2, or under 5 if that zero is sharp. The strongest peak of energy loss can lie far higher. Over 8 eV ε₁ often grazes zero, so the plasmon can be many eV wide, and another zero could have counted. Its energy hasn't been tested against measurement."], "caution": "The crystal's structure or ground state is in some doubt; see the notes after the results.", "values": {"unscreened_plasma_energy_of_free_electrons_eV": 1.6, "least_unscreened_plasma_energy_over_polarisations_eV": 1.49, "polarisation_of_plasmon_and_onset": "in the direction in which the crystal conducts best", "lowest_plasmon_eV": 19.68, "interband_onset_eV": null, "reflectance_percent": {"450 nm": 54, "550 nm": 53, "633 nm": 52, "650 nm": 52}, "permittivity_at_633_nm": {"ε1": 23, "ε2": 23}, "interband_ε2": {"0.5 eV": 2.8, "0.75 eV": 2.7, "1 eV": 3.9, "1.25 eV": 6.3, "1.5 eV": 14, "2 eV": 24, "3 eV": 24, "5 eV": 10}, "colour_CIELAB": {"L*": 78, "a*": 0, "b*": -1, "C*": 1}, "sunlight_absorbed_by_an_opaque_piece_percent": 50, "daylight_through_a_10_nm_film_percent": 16, "width_of_hyperbolic_range_eV": 0.0, "absorption_of_a_small_sphere_in_water_um2_per_um3": {"400 to 700 nm": 7.2, "700 to 1350 nm": 1.3}, "mean_interband_ε2_from_800_to_2500_nm": 5.6}, "structure": {"cell": {"a": 6.307, "b": 6.125, "c": 6.3, "beta": 103.03}, "sites": [["Pt", "4e", 0.2271, 0.0187, 0.2416], ["Sb", "4e", 0.3455, 0.6197, 0.154], ["P", "4e", 0.1386, 0.125, 0.8603]], "relaxed_in": "r²SCAN", "starting_structure": "a calculated one from the Alexandria database"}, "ground_state": {"method": "r²SCAN", "program": "dft", "energy_above_hull_meV_per_atom": 104, "magnetic_order": "none"}, "notes_on_the_results": {"notes": ["The free electrons' plasma energy is 1.60 eV (1.8 at 30° from a, 1.5 along b and 1.5 at 17° from c). The plasmon is given for light polarised in the direction in which the crystal conducts best. That polarisation's ε₁ first rises through zero at 0.37 eV, but with an ε₂ of 9.9 that is too damped to count as a plasmon. The lowest zero that is sharp, or has little loss, is the plasmon at 19.68 eV.", "Up to 8 eV, the mean ε₂ of the transitions between bands has a local peak of 26 at 2.2 eV. For light polarised in the direction in which the crystal conducts best, the ε₂ of the transitions between bands is already over 1 at 0.3 eV, the lowest energy that is looked at, so no onset is given. A clear window, in which it stays under 1 just above the plasmon, is looked for only where the plasmon lies under 5 eV.", "At 633 nm, depending on the polarisation, the reflectance runs from 48 to 55%, a contrast of 7 points.", "The absorption of a small sphere of it in water has no strong, clear peak between 0.5 and 5 eV, but rises to 52 μm² per μm³ by 5 eV. The sphere's plasmon needs ε₁ near −3.5 and a small ε₂.", "From 6.31 eV to 6.82 eV, ε₁ is negative for one polarisation and positive for another, and that is the widest of several such stretches. But to count as hyperbolic it has to be larger in size than ε₂ in both, and no such range is 0.05 eV wide. Within that stretch it comes nearest at 6.64 eV, where ε is −2.8 + 7.6i at 35° from a and 0.32 + 7.4i at 48° from c.", "The remaining notes are on the crystal's structure and ground state.", "Another structure of this formula, one built by analogy with a form of PtBiSb, in space group P2_13, lies 22 meV per atom below the crystal."]}, "run_times": {"this_property": ["r²SCAN single point with independent-particle optics (12 atoms, 240 k-points, 120-point k-mesh for the optics, 167 bands, k·p interpolation between the k-points): 67 s on 16 vCPUs (Intel Xeon)."]}}